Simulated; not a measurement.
{"material": "amorphous Ge₂₂In₁₇Te₆₁", "nominal_atomic_percent": {"Ge": 22.0, "In": 17.0, "Te": 61.0}, "how_its_cells_were_made": "A learned potential (a NEP) cooled 6 melts of about 101 atoms (starting temperature 1200 K) at 0.7 K/ps, under 0.3 GPa, and another, PET-MAD, annealed them. VASP, in r²SCAN+rVV10 without spin, then relaxed each glass's atoms and volume at 0 K. The melts were cooled under a load, which was chosen to bring six trial glasses near their measured densities. So fast a quench leaves more disorder than a real glass has, and the composition may really crystallise or unmix.", "remarks": ["Some of these results are doubtful; see the notes after them."], "cell": "Number 5 of 5. One cell's values scatter about the glass's.", "atoms_in_the_cell": {"Ge": 22, "In": 16, "Te": 60}, "structure": {"method": "A learned potential's quench, last relaxed in r²SCAN+rVV10 by our DFT code.", "cubic_cell_side_angstrom": 14.828, "positions_angstrom": {"Ge": [[6.38, 5.78, 5.59], [0.84, 3.47, 1.94], [4.33, 12.87, 6.28], [8.61, 7.17, 12.29], [8.53, 2.19, 1.67], [5.37, 0.16, 3.38], [8.08, 7.9, 2.56], [5.04, 4.47, 8.93], [1.91, 6.75, 14.17], [9.42, 8.61, 14.15], [3.37, 8.84, 5.73], [9.67, 4.73, 0.88], [13.41, 12.49, 2.24], [5.95, 11.47, 2.94], [2.1, 13.69, 2.87], [1.76, 13.75, 8.87], [9.16, 7.88, 6.02], [10.77, 13.84, 14.24], [1.22, 12.77, 11.03], [1.54, 10.31, 10.8], [2.52, 6.51, 2.82], [0.13, 5.77, 5.51]], "In": [[6.7, 4.33, 13.42], [4.72, 8.77, 8.31], [9.32, 11.2, 11.15], [5.43, 12.2, 9.86], [11.78, 10.79, 5.21], [13.37, 14.35, 5.82], [5.63, 7.84, 14.6], [8.03, 2.15, 6.66], [0.4, 14.5, 14.37], [12.23, 3.24, 3.56], [0.44, 6.42, 9.85], [8.01, 0.65, 10.95], [12.44, 0.4, 10.57], [9.75, 13.59, 3.31], [12.86, 9.26, 11.41], [3.17, 1.55, 11.82]], "Te": [[0.79, 8.28, 5.03], [3.52, 11.04, 4.08], [10.87, 12.72, 9.38], [0.42, 9.38, 12.88], [14.45, 7.09, 0.67], [0.76, 8.98, 8.69], [11.65, 1.95, 8.17], [14.62, 0.47, 8.18], [7.3, 6.97, 7.76], [7.82, 14.65, 8.24], [10.53, 7.39, 1.35], [4.12, 9.89, 10.97], [6.71, 5.61, 1.12], [3.36, 6.35, 7.85], [9.21, 8.53, 10.13], [12.59, 6.53, 10.95], [7.46, 9.94, 0.39], [2.02, 11.83, 7.22], [8.51, 14.3, 0.86], [14.46, 11.99, 4.64], [2.72, 3.15, 9.53], [13.08, 5.52, 13.72], [3.18, 8.85, 0.43], [9.68, 1.84, 4.16], [9.55, 4.74, 12.96], [11.21, 11.01, 2.41], [4.51, 13.37, 1.45], [5.99, 2.5, 2.49], [6.5, 10.85, 7.67], [5.89, 1.71, 12.9], [2.26, 1.19, 1.32], [9.72, 3.98, 8.12], [10.38, 1.13, 12.53], [12.64, 0.05, 1.3], [13.85, 2.86, 11.12], [3.04, 4.75, 0.75], [8.35, 9.85, 4.51], [0.71, 11.92, 0.85], [14.34, 4.74, 7.79], [0.68, 2.34, 13.25], [7.07, 13.39, 4.64], [14.33, 1.74, 4.5], [4.28, 14.6, 8.88], [2.99, 13.61, 12.75], [7.83, 3.48, 10.08], [10.73, 13.34, 5.99], [2.29, 5.51, 11.81], [5.44, 3.4, 6.34], [4.92, 7.39, 3.99], [13.73, 13.19, 12.18], [8.83, 5.72, 4.46], [13.11, 10.9, 9.09], [5.99, 6.72, 11.96], [7.16, 12.76, 12.05], [11.36, 8.79, 7.14], [12.69, 5.93, 4.18], [12.02, 3.19, 0.74], [2.05, 4.29, 4.36], [11.09, 10.48, 13.31], [3.4, 0.43, 5.04]]}}, "density": {"method": "The volume that VASP's r²SCAN+rVV10 gave after the learned potential's quench.", "known_error": "It was about 4% under the measured density in 32 chalcogenide glasses and films.", "g_per_cm3": 5.65}, "thermal_conductivity": {"method": "Calculated by the harmonic theory of Allen and Feldman, in r²SCAN+rVV10 without spin, by our plane-wave PAW DFT code. That relaxed the cell's atoms again at its volume, to 0.003 eV/Å, and found its force constants by perturbation theory, at 300 eV and Γ. They were interpolated to 4×4×4 wavevectors, with the long-ranged forces of the Born charges. A mode's diffusivity sums its couplings to the others by the heat flux, and we gave that sum's delta function a Gaussian's standard deviation of 0.3 meV, which is four spacings of the lower half of the modes. The modes have Bose–Einstein statistics, and the structure is frozen at every temperature. Anharmonicity, the long free paths of sound waves, any electrons' heat and a film's interfaces are left out.", "known_error": "It usually reads low, and it failed its check on changes. For about 35 chalcogenide glasses and films at room temperature, it gave a median of about 0.75 of the measured value, and 0.6 to 1.15 for eight in ten. Most bulk selenides read about 0.7, as did Ge₂Sb₂Te₅, the best-measured film, while one laboratory's films and two Te-rich glasses mostly read high. It followed the changes among bulk Ge–Ga–Se glasses, but among like tellurides it did worse than assuming none. Other temperatures are unchecked, and many such glasses soften or crystallise below 600 K.", "at_300_k_w_per_m_k": 0.142, "along_x_y_and_z_at_300_k_w_per_m_k": [0.136, 0.147, 0.143], "by_temperature_w_per_m_k": {"100 K": 0.133, "150 K": 0.138, "200 K": 0.14, "250 K": 0.141, "300 K": 0.142, "400 K": 0.143, "500 K": 0.143, "600 K": 0.143}}, "dielectric_response": {"method": "Perturbation theory in r²SCAN+rVV10 by our DFT code, on one shifted k-point, with the ions' part from the harmonic modes at Γ. One soft mode can dominate that part in a cell.", "known_error": "These weren't checked against measurements, and defect levels in a quenched cell's gap can inflate them. In 99 chalcogenide cells the electronic constant was a median 6% above that of a method in VASP, and the static one 9%. In this cell, the program warned that the k-points may be too few for this response.", "electronic_dielectric_constant": 16.1, "static_dielectric_constant": 34.6, "mean_born_charges_e": {"Ge": 2.16, "In": 3.1, "Te": -1.62}}, "notes_on_the_results": {"remarks": ["1 of the 6 melts ended with crystallites or stacked layers, and is left out."]}, "run_times": ["r²SCAN+rVV10 relaxation, perturbation theory with a field and Allen–Feldman sums in our DFT code (98 atoms): 1,401 s on 16 vCPUs (AMD EPYC)."]}